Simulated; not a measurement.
{"formula": "Lu2O3", "space_group": "Ia-3", "property": "relaxed structure and formation energy", "method": {"name": "r²SCAN", "program": "dft", "known_error": "On oxides and halides in our tests, it missed measured formation enthalpies by 0.07 eV per atom and volumes by 1% on average. Its competing phases and elements may have used one too. Put on one zero, their energies agreed within 0.13 meV per atom in nine of ten, but about one magnetic run in fifty ended in another state."}, "notes": ["A learned potential took the relaxation's first steps, and DFT finished it. No distortion of lower symmetry was looked for, except any that an order of spins or orbitals brings, so the crystal may be unstable against one.", "The hull is built from a list of measured and predicted phases of these elements, in the same method. Most of those were relaxed by a learned potential and then loosely by DFT, which in a few left the potential's cell as it was.", "A label such as Lu1 counts that element's sites, in the structure's order.", "The formation energy is relative to hcp Lu (ferromagnetic in r²SCAN, unlike the real metal; the moments lower that metal by about 25 meV per Lu atom) and O₂ molecules.", "The gap in r²SCAN is typically 20 to 30% too narrow, by our tests."], "structure": {"cell": {"a": 10.359}, "sites": [["Lu", "8a", 0, 0, 0], ["Lu", "24d", 0.2831, 0, 0.25], ["O", "48e", 0.0975, 0.1417, 0.6299]], "relaxed_in": "r²SCAN", "before_relaxation": {"source": "a calculated one from the Materials Project", "space_group": "Ia-3", "cell": {"a": 10.262}, "sites": [["Lu", "8a", 0, 0, 0], ["Lu", "24d", 0.2833, 0, 0.25], ["O", "48e", 0.0976, 0.1416, 0.6298]]}}, "values": {"formation_energy_eV_per_atom": -3.86, "energy_above_hull_meV_per_atom": 0, "cohesive_energy_eV_per_atom": 7.3, "band_gap_eV": 4.1, "gap_is_direct": true, "least_direct_gap_eV": 4.1, "density_g_per_cm3": 9.51, "volume_Å3_per_atom": 13.89, "magnetic_order": "none", "dimensions_of_bonding": 3, "is_polar": false, "nearest_neighbours_Å": {"Lu–O": 2.19}, "neighbours": {"Lu1": "6 O at 2.23 Å [LuO₆ octahedron, angles 80 to 100°]", "Lu2": "6 O (2 at 2.19, 2 at 2.22 and 2 at 2.29 Å)", "O": "4 Lu at 2.19 to 2.29 Å"}, "shortest_distances_of_other_pairs_Å": {"Lu–Lu": 3.43}, "lowest_mixture_of_other_formulas": [{"formula": "Lu7O12", "space_group": "R-3", "share_of_atoms": 0.95, "formation_energy_eV_per_atom": -3.431, "structure_is_by_analogy": true}, {"formula": "Lu", "share_of_atoms": 0.05}], "energy_above_that_mixture_meV_per_atom": -601}, "measured": ["Measured at an unlisted temperature: a = 10.396 Å (Bommer, Zeitschrift für anorganische und allgemeine Chemie 241, 273, 1939; COD 1537844). Cells that old were often given in kX units, and so may be 0.2% too short. The relaxed volume is 1.1% smaller. Only the cell is compared, since that entry's coordinates are uncertain.", "The measured enthalpy of formation is −3.891 ± 0.016 eV per atom, at 298 K, by combustion calorimetry, taken here to be of the form with space group Ia-3 (assessed by Konings et al., Journal of Physical and Chemical Reference Data, 2014).", "The measured band gap is 5.79 eV, at an unstated temperature, taken here to be of the form with space group Ia-3 (quoted by Gillen et al., arXiv:1208.0503, 2012).", "The measured bulk modulus is 161 GPa, fitted for zero porosity, by sonic resonance, on polycrystals (assessed by Munro, NISTIR 6853, 2002).", "The measured isotropic Young's modulus is 204 GPa, fitted for zero porosity, by sonic resonance, on polycrystals (assessed by Munro, NISTIR 6853, 2002).", "The measured isotropic Poisson's ratio is 0.287, with about 4% of pores, at 20 °C, by sonic resonance, on a polycrystal (quoted by Munro, NISTIR 6853, 2002).", "The measured melting point is 2762 K (assessed by Konings et al., Journal of Physical and Chemical Reference Data, 2014).", "The measured heat capacity is 20.36 J/(K·mol of atoms), at 298 K (quoted by the CRC Handbook of Chemistry and Physics, 2000).", "The measured standard entropy is 21.99 J/(K·mol of atoms), at 298 K (quoted by Zhang, thesis, 2016).", "The measured thermal conductivity of the lattice is 12.5 W/(m K), on a single crystal (quoted by Sanghera et al., Materials, 2012).", "The measured highest Raman-active phonon that isn't an LO mode is 612 cm⁻¹, by Raman scattering (quoted by Abrashev et al., Journal of Applied Physics, 2014).", "The measured refractive index is about 1.91, for light of 1,060 nm, at room temperature, by the prism method, on a polycrystal (Kaminskii et al., Laser Physics Letters, 2008).", "A measured enthalpy of formation is usually for about 298 K, and from the elements in their standard states. It includes zero-point motion and the heat that the compound and its elements take up from 0 K, which a calculated formation energy leaves out.", "A measured gap includes the effects of vibrations and of spin–orbit coupling, which usually narrow it, and an optical one is lower again by the exciton's binding. Where the gap is indirect, a value that isn't said to be direct or indirect may be the lowest direct gap.", "Measured: band gap 5.5 eV (optical edge).", "Measured: band gap 5.79 eV (optical spectra).", "Measured: band gap 5.5 eV.", "Measured: density 9.41 g/cm³ (cubic, 298 K).", "Measured: density 9.4 g/cm³ (powder).", "Measured: formation enthalpy -1878.2 kJ/mol (298.15 K).", "Measured: formation enthalpy -1878.2 kJ/mol, or -3.8932 eV/atom (cubic, 298 K).", "Measured: formation enthalpy -3.8932 eV/atom (cubic, 298 K).", "Measured: volume 14.04 Å³/atom (diffraction)."], "notes_on_the_results": {"notes": ["Through its 6 O, each Lu shares edges with 6 Lu, and corners with 6 Lu (Lu–O–Lu 124 to 126°).", "Only estimates put some other structures of this formula higher, so one may still be lower. They rest partly on a stored DFT result in the DFT code's r²SCAN+rVV10, shifted by a fit to the scale of the DFT code's r²SCAN, and partly on a structure that a learned potential relaxed, and DFT didn't. The nearest are in space groups C2/m and P-3m1, and are estimated to lie about 45 and 75 meV per atom higher.", "The relaxed crystal is itself among the listed phases, one from the Materials Project, and the Materials Project or the COD lists a sample in its space group.", "No moments survive from a start with parallel spins.", "The band gap is direct, at Γ."]}, "run_times": {"relaxation_and_ground_state": ["The learned potential PET-MAD, first guess at the structure, which DFT may not use (40 atoms): 12 s on 4 vCPUs (Intel Xeon).", "r²SCAN single point (40 atoms, 3×3×3 k-mesh, spin-polarised): 81 s on 4 vCPUs (Intel Xeon).", "r²SCAN single point (40 atoms, 5×5×5 k-mesh): 9 s on 16 vCPUs (AMD EPYC).", "r²SCAN relaxation (40 atoms, 3×3×3 k-mesh, 5 steps): 8 s on 16 vCPUs (AMD EPYC).", "r²SCAN single point with band energies (40 atoms, 3×3×3 k-mesh, bands at 25 k-points): 15 s on 16 vCPUs (AMD EPYC).", "r²SCAN single point with band energies (40 atoms, 3×3×3 k-mesh, bands at 2 k-points): 39 s on 4 vCPUs (Intel Xeon).", "Together these used 17 vCPU-minutes."]}}